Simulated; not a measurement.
{"formula": "LaZn2Ga2", "space_group": "P4/nmm", "property": "Bader charges", "method": {"name": "r²SCAN, with Bader's analysis of the density", "program": "our DFT code", "known_error": "In our tests on over 100 crystals, our DFT code's and VASP's mean charges of an element differed by 0.01 e in the median, and by about 0.3 e at most, in perchlorates, where our DFT code's match a calculation with all the electrons."}, "notes": ["Sites are numbered by element in the order of the structure's list, and are given only where an element's atoms differ by 0.05 e or more.", "A Bader charge is not an oxidation state: in a salt it's usually smaller, and in an alloy it also counts how the atoms share the space.", "Our own script averages the atoms' charges, and gives any maximum of the density on a bond between two like atoms of a non-metal or metalloid to those atoms.", "Electrons between the atoms, as in an electride, count as an atom's unless the density has a maximum there."], "caution": "The crystal's structure or ground state is in some doubt; see the notes after the results.", "values": {"mean_charges_e": {"La": 1.47, "Zn": -0.28, "Ga": -0.45}, "charges_of_unlike_sites_e": {"Zn1": -0.2, "Zn2": -0.37, "Ga1": -0.33, "Ga2": -0.57}, "mean_basin_volumes_Å3": {"La": 22.9, "Zn": 17.3, "Ga": 19.9}}, "structure": {"origin_choice": 2, "cell": {"a": 4.298, "c": 10.545}, "sites": [["La", "2c", 0.25, 0.25, 0.2482], ["Zn", "2a", 0.75, 0.25, 0], ["Zn", "2c", 0.25, 0.25, 0.6336], ["Ga", "2b", 0.75, 0.25, 0.5], ["Ga", "2c", 0.25, 0.25, 0.8685]], "relaxed_in": "r²SCAN", "starting_structure": "a calculated one from the Alexandria database"}, "ground_state": {"method": "r²SCAN", "program": "our DFT code", "energy_above_hull_meV_per_atom": 17, "magnetic_order": "none"}, "notes_on_the_results": {"notes": ["The remaining notes are on the crystal's structure and ground state.", "The crystal lies 17 meV per atom above another structure of this formula, one from Alexandria in space group I4/mmm."]}, "run_times": {"this_property": ["Our DFT code, r²SCAN single point with Bader charges (10 atoms, 432 k-points): 40 s on 4 vCPUs (Intel Xeon)."]}}